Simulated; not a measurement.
{"formula": "U2RuPt3Si4", "space_group": "P-4m2", "property": "band gap", "method": {"name": "HSE06, without phonons or spin–orbit coupling", "program": "dft", "known_error": "In our tests HSE06 closed several narrow gaps, of up to 0.3 eV, and an optical one of 0.75 eV. A zero can also be false where the real crystal has a lower symmetry."}, "notes": ["The remaining notes are on the crystal's structure and ground state.", "A partly filled 5f shell has several states in r²SCAN, and a calculation can end in one that is up to 0.1 eV per atom above the lowest, with another gap and another ranking of the magnetic orders. In our tests, r²SCAN's volumes for metals with moments on uranium ran from 4% too small to 7% too large.", "DFT can miss strong correlation in the 5f bands of uranium, so the real states at the Fermi level may be quite different.", "r²SCAN can give a metal moments that are too large, or that the real one lacks, and can choose the wrong order."], "caution": "The crystal's structure or ground state is in some doubt; see the notes after the results.", "values": {"band_gap_eV": 0.0}, "structure": {"cell": {"a": 4.181, "c": 9.815}, "sites": [["U", "2g", 0, 0.5, 0.2508], ["Ru", "1a", 0, 0, 0], ["Pt", "1b", 0.5, 0.5, 0], ["Pt", "2g", 0, 0.5, 0.6227], ["Si", "1c", 0.5, 0.5, 0.5], ["Si", "1d", 0, 0, 0.5], ["Si", "2g", 0, 0.5, 0.8676]], "relaxed_in": "r²SCAN", "starting_structure": "a calculated one from the Alexandria database"}, "ground_state": {"method": "r²SCAN", "program": "dft", "energy_above_hull_meV_per_atom": 0, "band_gap_eV": 0.0, "band_gap_with_spin_orbit_eV": 0.0, "magnetic_order": "antiferromagnetic"}, "notes_on_the_results": {"notes": ["The remaining notes are on the crystal's structure and ground state.", "The ground state's moments on uranium are the spins alone, without the orbital moments that spin–orbit coupling brings. The real moments on uranium, and their order, may be quite different, and in many such metals they vanish."]}, "run_times": {"this_property": ["HSE06 single point with band energies, 3 runs (20 atoms, 75 k-points, bands at 15 k-points, spin-polarised): 29 min to 2.6 h each on 32 vCPUs (Intel Xeon), summing to 3.8 h.", "PBEsol+U single point, 3 runs (20 atoms, 8 k-points, spin-polarised): 97 s to 4.0 min each on 4 vCPUs (Intel Xeon), summing to 7.3 min.", "PBEsol+U search for the lowest filling of the orbitals (20 atoms, 8 k-points, spin-polarised, light settings): 14 min on 4 vCPUs (Intel Xeon).", "HSE06 single point with band energies, with its SCF unconverged, 2 runs (20 atoms, 75 k-points, bands at 15 k-points, spin-polarised): 4.2 to 6.7 min each on 32 vCPUs (Intel Xeon).", "Together these used 130 vCPU-hours."]}}